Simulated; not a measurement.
{"formula": "PbO", "space_group": "P4/nmm", "property": "lattice thermal conductivity", "of": {"temperature_K": 600}, "method": {"name": "the phonons' Boltzmann equation with three-phonon, four-phonon and isotope scattering, and wave-like tunnelling between branches, on forces from r²SCAN+rVV10", "program": "The DFT code, phono3py 4.13 and FourPhonon 1.3, with our own scripts for the force constants", "known_error": "In our test of r²SCAN+rVV10 near 300 K on 14 crystals of layers or chains, and none of molecules, it was typically a factor of 1.4 from the measured value, and mostly too high."}, "notes": ["The conductivity is a mean over directions, for the perfect lattice as it is at 0 K, whether or not that survives to this temperature.", "The force constants were fitted to the forces in 96 randomly displaced supercells, with Born charges found by perturbation theory with r²SCAN.", "Across weak bonds the value is the least sure: in three layered crystals, other random supercells moved it by 11 to 24%, and the ratio of the best direction to the worst by up to 37%.", "The strongest bonds set the cubic forces' share, which says little of a loosely held atom.", "The carriers' medians are weighted by the heat that each mode carries, and that of the free path needn't be the product of the other two. These medians follow whichever modes still carry the heat, so more scattering can raise them.", "The carriers' speed along a direction is only its part that way, and the figures that name no direction are of the mean.", "Branches are counted from the lowest at each wavevector.", "The phonons' mesh has 3,757 wavevectors, and a listed mode's share of the heat is that of all its equivalent wavevectors together. The modes nearest Γ also stand for the longer waves that the mesh misses, so their shares, and those of the lowest frequencies, depend on the mesh. The four-phonon rates are sampled at random, so the lifetime and share of a mode that is scattered mostly that way can be far off.", "Tunnelling between branches is in the conductivity, and is left out of the shares of the heat and of the medians. Tunnelling isn't calculated again for any figure in grains, with one isotope or without four-phonon scattering.", "The grains' walls are taken to scatter every phonon.", "Wavevectors q are in the reciprocal axes of the conventional cell.", "The vibrations are calculated without spin–orbit coupling, which can shift them with such heavy atoms.", "The remaining notes are on the crystal's structure and ground state.", "The gap in r²SCAN+rVV10 is typically 20 to 30% too narrow, by our tests."], "caution": "Some of these results are doubtful; see the notes after them.", "structure": {"origin_choice": 2, "cell": {"a": 3.978, "c": 5.012}, "sites": [["Pb", "2c", 0.25, 0.25, 0.2363], ["O", "2a", 0.75, 0.25, 0]], "relaxed_in": "r²SCAN+rVV10", "starting_structure": "a measured one from the Crystallography Open Database"}, "values": {"conductivity_W_per_m_K": 3.4, "conductivity_by_axis_W_per_m_K": {"a": 4.6, "b": 4.6, "c": 0.95}, "isotopically_pure_conductivity_W_per_m_K": 3.4, "conductivity_in_100_nm_grains_W_per_m_K": 2.9, "lattice_thermal_diffusivity_mm2_per_s": 1.7, "isochoric_heat_capacity_MJ_per_m3_K": 2.02, "heat_carriers": {"median_free_path_nm": 9.5, "median_speed_km_per_s": 1.9, "median_lifetime_ps": 6.0, "percent_of_heat_capacity_that_carries_half_the_heat": 6.2}, "heat_carriers_along_the_best_direction": {"median_speed_km_per_s": 1.6, "median_lifetime_ps": 5.6, "percent_of_heat_capacity_that_carries_half_the_heat": 4.5}, "heat_carriers_along_the_worst_direction": {"median_speed_km_per_s": 0.95, "median_lifetime_ps": 15, "percent_of_heat_capacity_that_carries_half_the_heat": 0.62}, "frequency_below_which_heat_is_carried_cm-1": {"50%": 44, "90%": 304}, "percent_of_heat_by_frequency_cm-1": {"0 to 50": 57, "50 to 100": 19, "100 to 150": 4, "150 to 200": 0, "200 to 250": 2, "250 to 300": 7, "300 to 350": 6, "over 350": 5}, "percent_of_heat_by_branch": {"1": 26, "2": 25, "3": 23, "4": 3, "5": 4, "6": 0, "7 to 12": 19}, "modes_that_carry_the_most_heat": [{"branch": 2, "at": "q = (1/17, 0, 0)", "equivalent_wavevectors": 4, "frequency_cm-1": 13, "speed_km_per_s": 2.5, "lifetime_ps": 64, "percent_of_heat": 1.3}, {"branch": 2, "at": "q = (1/17, 0, 1/13)", "equivalent_wavevectors": 8, "frequency_cm-1": 15, "speed_km_per_s": 2.2, "lifetime_ps": 41, "percent_of_heat": 1.2}, {"branch": 3, "at": "q = (1/17, 1/17, 1/13)", "equivalent_wavevectors": 8, "frequency_cm-1": 28, "speed_km_per_s": 3.5, "lifetime_ps": 17, "percent_of_heat": 1.0}, {"branch": 3, "at": "q = (2/17, 1/17, 1/13)", "equivalent_wavevectors": 16, "frequency_cm-1": 40, "speed_km_per_s": 3.3, "lifetime_ps": 9.8, "percent_of_heat": 0.9}, {"branch": 2, "at": "q = (3/17, 1/17, 1/13)", "equivalent_wavevectors": 16, "frequency_cm-1": 28, "speed_km_per_s": 2.7, "lifetime_ps": 15, "percent_of_heat": 0.9}, {"branch": 1, "at": "q = (2/17, 1/17, 0)", "equivalent_wavevectors": 8, "frequency_cm-1": 13, "speed_km_per_s": 3.6, "lifetime_ps": 16, "percent_of_heat": 0.9}, {"branch": 3, "at": "q = (1/17, 0, 1/13)", "equivalent_wavevectors": 8, "frequency_cm-1": 18, "speed_km_per_s": 2.5, "lifetime_ps": 22, "percent_of_heat": 0.8}, {"branch": 2, "at": "q = (2/17, 1/17, 2/13)", "equivalent_wavevectors": 16, "frequency_cm-1": 22, "speed_km_per_s": 2.2, "lifetime_ps": 20, "percent_of_heat": 0.8}], "heat_capacity_weighted_anharmonic_linewidth_percent_of_frequency": 7.2, "cubic_forces_at_classical_thermal_displacements_percent_of_harmonic": 25, "four_phonon_percent_of_heat_carrying_phonons_scattering": 18, "tunnelling_percent_of_conductivity": 7}, "ground_state": {"method": "r²SCAN+rVV10", "program": "dft", "energy_above_hull_meV_per_atom": 0, "magnetic_order": "none"}, "notes_on_the_results": {"notes": ["The conductivity would be 25% higher without four-phonon scattering, and 3% lower in the relaxation-time approximation.", "Our own correction for the longest sound waves, which phono3py's mesh samples poorly, gives 3% of the conductivity.", "At 600 K its phonons are strongly damped. Heat then also shifts their frequencies, which is left out, and can change the value by a third or more.", "A separate calculation of its harmonic spectrum, by frozen waves, found no imaginary mode at its own wavevectors."]}, "run_times": {"this_property": ["Drawing of randomly displaced supercells: 1 s on 4 vCPUs (AMD EPYC).", "r²SCAN+rVV10 single point, 40 runs: from 9 s (24 atoms, 18 k-points) to 56 s (32 atoms, 12 k-points) on 16 vCPUs, summing to 15 min.", "r²SCAN+rVV10 single point, 60 runs: from 26 s (16 atoms, 18 k-points) to 1.7 min (32 atoms, 2×2×2 k-mesh) on 4 vCPUs, summing to 57 min.", "r²SCAN DFPT permittivity and Born charges with their ground state (4 atoms, 192 k-points, 384-point k-mesh for the field's response in a reduced basis): 35 s on 4 vCPUs (AMD EPYC).", "phono3py and FourPhonon, phonon Boltzmann transport with three-phonon scattering and randomly sampled four-phonon processes, after a fit of force constants to given forces (4 atoms, 3,757 three-phonon q-points): 2.6 min on 16 vCPUs (Intel Xeon).", "Together these used 8.6 vCPU-hours."]}}